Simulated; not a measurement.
{"formula": "Ca6Bi2P", "space_group": "P2_1/c", "property": "relaxed structure and formation energy", "method": {"name": "r²SCAN+rVV10", "program": "our DFT code"}, "notes": ["The values with spin–orbit coupling rest on a further run, with no atom moved and the spins started along c. All the others leave it out. In our tests on six compounds, our DFT code and VASP differed by 0.01 eV per atom on average in the coupling's effect on the formation energy.", "The hull is built from a list of measured and predicted phases of these elements, in the same method. Most of those were relaxed by a learned potential and then loosely by DFT, which in a few left the potential's cell as it was.", "Without spin–orbit coupling, which lowers free atoms of Tl, Pb, Bi and Po, the cohesive energy is too high.", "A label such as Ca1 counts that element's sites, in the structure's order.", "The formation energy is relative to fcc Ca, rhombohedral Bi and black P (measured enthalpies usually start from red P or else from white P, which lies higher).", "Our list of phases has no other structure of this formula, so none was compared."], "caution": "Some of these results are doubtful; see the notes after them.", "values": {"formation_energy_eV_per_atom": -0.927, "energy_above_hull_meV_per_atom": 93, "cohesive_energy_eV_per_atom": 3.36, "band_gap_eV": 0.0, "states_at_fermi_level_per_eV_per_atom": 0.13, "unenhanced_sommerfeld_coefficient_mJ_per_K2_per_mol_of_atoms": 0.32, "density_g_per_cm3": 3.82, "volume_Å3_per_atom": 33.3, "magnetic_order": "ferromagnetic", "kind_of_order_is_decided_in_this_method": false, "net_moment_μB_per_formula_unit": 0.97, "formation_energy_with_spin_orbit_eV_per_atom": -0.913, "band_gap_with_spin_orbit_eV": 0.0, "states_at_fermi_level_with_spin_orbit_per_eV_per_atom": 0.14, "dimensions_of_bonding": 3, "is_polar": false, "nearest_neighbours_Å": {"Ca–P": 2.76, "Ca–Bi": 3.2}, "neighbours": {"Ca1": "1 P at 2.76 Å and 2 Bi at 3.25 and 3.29 Å", "Ca2": "1 P at 2.82 Å and 3 Bi (1 at 3.29, 1 at 3.43 and 1 at 3.48 Å) [CaPBi₃, with angles of 82 to 159°]", "Ca3": "1 P at 2.79 Å and 3 Bi (1 at 3.20, 1 at 3.35 and 1 at 3.60 Å)", "Bi": "8 Ca at 3.20 to 3.60 Å [1 more Ca at 4.12 Å]", "P": "6 Ca (2 at 2.76, 2 at 2.79 and 2 at 2.82 Å) [PCa₆ octahedron, angles 87 to 93°]"}, "shortest_distances_of_other_pairs_Å": {"Ca–Ca": 3.8}, "lowest_mixture_of_other_formulas": [{"formula": "Ca2Bi", "space_group": "I4/mmm", "share_of_atoms": 0.5, "formation_energy_eV_per_atom": -0.938, "structure_is_from": "the Materials Project"}, {"formula": "Ca5BiP2", "space_group": "I4/mcm", "share_of_atoms": 0.444, "formation_energy_eV_per_atom": -1.24, "structure_is_by_analogy": true}, {"formula": "Ca", "share_of_atoms": 0.056}], "energy_above_that_mixture_meV_per_atom": 93}, "structure": {"cell": {"a": 7.128, "b": 8.184, "c": 12.442, "beta": 124.35}, "sites": [["Ca", "4e", 0.1603, 0.0286, 0.2596], ["Ca", "4e", 0.2235, 0.6977, 0.0454], ["Ca", "4e", 0.378, 0.1796, 0.0555], ["Bi", "4e", 0.2829, 0.0938, 0.7446], ["P", "2a", 0, 0, 0]], "relaxed_in": "r²SCAN+rVV10", "before_relaxation": {"source": "a calculated one from the Alexandria database", "space_group": "P2_1/c", "cell": {"a": 7.217, "b": 8.142, "c": 12.619, "beta": 124.5}, "sites": [["Ca", "4e", 0.1662, 0.0269, 0.2586], ["Ca", "4e", 0.2249, 0.6969, 0.0447], ["Ca", "4e", 0.3685, 0.1843, 0.0509], ["Bi", "4e", 0.281, 0.0882, 0.7467], ["P", "2a", 0, 0, 0]]}}, "notes_on_the_results": {"notes": ["DFT reaches this structure both by itself and after a learned potential has taken the relaxation's first steps. No distortion of lower symmetry was looked for, except any that an order of spins or orbitals brings, so the crystal may be unstable against one.", "The states at the Fermi level are averaged over about 0.1 eV. Its bands overlap so little that this average may be what gives it most of them, so they and the Sommerfeld coefficient are only rough.", "The magnetic order is undecided, since a rougher run with opposed spins, which are slight within the atomic spheres, ended near or below parallel spins and wasn't followed up. DFT often gives a metal weak moments that the real one lacks, so this one's may not be real.", "Any gap is under 0.05 eV, as the valence and conduction bands touch or nearly do.", "With spin–orbit coupling it has no gap, as the valence and conduction bands, of both spins together, touch. Without it there is none, as they touch.", "Its bands, in r²SCAN+rVV10, touch or overlap only slightly, and that functional can close a real gap."], "on_the_method": {"known_error": "On compounds with a large volume per atom in our tests, it missed measured formation enthalpies by 0.06 eV per atom and volumes by 1.7% on average. Its competing phases and elements may have used any of our builds. Put on one zero, their energies agreed within 0.13 meV per atom in nine of ten, but about one magnetic run in fifty ended in another state."}}, "run_times": {"relaxation_and_ground_state": ["The learned potential PET-MAD, first guess at the structure, which DFT may not use (18 atoms): 13 s on 4 vCPUs (Intel Xeon).", "Our DFT code, r²SCAN+rVV10 single point, 14 runs (18 atoms): from 10 s (60 k-points, light settings) to 53 s (144 k-points, spin-polarised) on 16 vCPUs, summing to 5.8 min.", "Our DFT code, r²SCAN+rVV10 relaxation, 3 runs (18 atoms): from 20 s (24 k-points, spin-polarised, 4 steps) to 2.0 min (72 k-points, spin-polarised, 6 steps) on 16 vCPUs (Intel Xeon), summing to 2.7 min.", "Our DFT code, r²SCAN+rVV10 single point with band energies, 5 runs (18 atoms, 144 k-points, spin-polarised): from 60 s (bands at 25 k-points) to 2.1 min (bands at 128 k-points) on 16 vCPUs (Intel Xeon), summing to 7.7 min.", "Our DFT code, r²SCAN+rVV10 single point with density of states (18 atoms, 36 k-points, 288-point k-mesh for the density of states, spin-polarised): 2.1 min on 16 vCPUs (Intel Xeon).", "Our DFT code, r²SCAN+rVV10+SOC single point with density of states (18 atoms, 36 k-points, 288-point k-mesh for the density of states): 12 min on 16 vCPUs (Intel Xeon).", "Our DFT code, r²SCAN+rVV10+SOC single point with band energies (18 atoms, 36 k-points, bands at 21 k-points): 1.9 min on 16 vCPUs (Intel Xeon).", "Together these used 8.6 vCPU-hours."]}}